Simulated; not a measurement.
{"formula": "Tl2SeS2", "space_group": "Cmc2_1", "property": "effective masses", "method": {"name": "r²SCAN+rVV10 without spin–orbit coupling or phonons, as the bare bands' conductivity masses, averaged over each edge's carriers at 300 K", "program": "The DFT code and BoltzTraP2 26.3.1", "known_error": "In our tests against HSE06 with spin–orbit coupling, r²SCAN's mean masses were 8% off for the electrons of 12 semiconductors and 13% off for the holes of nine, which were mostly too light."}, "notes": ["A carrier's mass is the harmonic mean over directions.", "The distance to the next band is the least at one k-point, among the states within 0.1 eV of the edge.", "Spin–orbit coupling on its heavy atoms can change the masses markedly.", "Coordinates of k are in the reciprocal axes of the conventional cell.", "The remaining notes are on the crystal's structure and ground state.", "Without spin–orbit coupling, a narrow gap in r²SCAN+rVV10 of a compound of Sb, Te, Hg or Tl can be too wide as well as too narrow."], "caution": "Some of these results are doubtful; see the notes after them.", "structure": {"cell": {"a": 7.117, "b": 10.297, "c": 7.334}, "sites": [["Tl", "4a", 0, 0.072, 0], ["Tl", "4a", 0, 0.4021, 0.1883], ["Se", "4a", 0, 0.278, 0.6314], ["S", "8b", 0.2428, 0.3291, 0.8121]], "relaxed_in": "r²SCAN+rVV10", "starting_structure": "a calculated one, made by putting other elements into a structure from the Materials Project or the Crystallography Open Database and relaxing it with the learned potential PET-OMat"}, "values": {"electron_mass_mₑ": 0.3, "electron_masses_by_direction_mₑ": {"along a": 0.2, "along c": 0.25, "along b": 0.84}, "electron_density_of_states_mass_mₑ": 0.62, "effective_density_of_conduction_states_at_300_K_per_cm3": 1.2e+19, "conduction_bottom_at": "near k = (0, 0.33, 0)", "distance_to_the_next_conduction_band_eV": 0.4, "hole_mass_mₑ": 1.0, "hole_masses_by_direction_mₑ": {"along a": 0.81, "along b": 0.97, "along c": 1.6}, "hole_density_of_states_mass_mₑ": 1.9, "effective_density_of_valence_states_at_300_K_per_cm3": 6.5e+19, "valence_top_at": "near k = (0, 1, 0.39)", "distance_to_the_next_valence_band_eV": 0.0}, "ground_state": {"method": "r²SCAN+rVV10", "program": "dft", "energy_above_hull_meV_per_atom": 29, "magnetic_order": "none"}, "notes_on_the_results": {"notes": ["HSE06 puts the conduction bottom at zone-boundary point k = (0, 1, 0), so the electrons' masses may differ from these."]}, "run_times": {"this_property": ["r²SCAN+rVV10 single point with band energies, 6 runs (10 atoms, 96 k-points): from 7 s (bands at 42 k-points) to 39 s (bands at 320 k-points) on 16 vCPUs (Intel Xeon), summing to 2.1 min.", "r²SCAN+rVV10 single point with band energies (10 atoms, 96 k-points, bands at 1 k-point): 15 s on 4 vCPUs (Intel Xeon).", "BoltzTraP2, band interpolation and Boltzmann transport (10 atoms, 4 bands, 708 irreducible k-points): 20 s on 4 vCPUs (AMD EPYC).", "Together these used 36 vCPU-minutes."]}}